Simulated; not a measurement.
{"formula": "Th6PdSb2", "space_group": "P-62m", "property": "orbital make-up of the electronic states", "method": {"name": "r²SCAN+rVV10, with Löwdin's projections of the states", "program": "our DFT code", "known_error": "In our tests on 61 crystals, our DFT code and VASP agreed within 0.05 eV on a centre and 1 point on a share nine times in ten, but another choice of orbitals often changes a share by 10 to 60% of itself, and typically moves a centre by 0.1 eV, or by 0.3 for an early metal's d and 0.7 for a metal's p."}, "notes": ["Our DFT code projects the states on free atoms' orbitals, made orthogonal by Löwdin's method, and our own script averages over energy, so counts and shares are approximate.", "A shell's centre is the mean energy of the middle 80% of its filled states, over all its element's atoms, and its marks are the means around their 10% and 90% points. Its count includes its share of the bonds, so a formally empty shell has one too.", "Energies are from the Fermi level, and states are counted down to −12 eV, or −17 for Th 6d, Sb 5s and Sb 5p. A shell may have gaps between its marks, so its centre is a mean and needn't be a level. Weight in a distant band can pull a mark far out, and the centre too.", "Densities of states are of both spins, and are converged to about 5%, except beside narrow peaks and in dips. Those at the Fermi level are averaged over about 0.1 eV, so beside a steep edge they take in its tail.", "The rest of the states lies in shells that aren't named, such as most elements' outer s, or in no orbital, as between the atoms. Most metals' empty p shells aren't projected on, so their neighbours' counts and shares take in part of that weight.", "The d shell of Th is wide enough to take in part of the neighbours' states, so its weight in the filled states and at the Fermi level can be too high.", "The f shell of Th is empty in the free atom, so its count is mixed in from other states, and its weight in the filled states and at the Fermi level depends much on the projection.", "These states are calculated without spin–orbit coupling, which would split Sb 5p, Th 5f and Th 6d."], "structure": {"cell": {"a": 8.728, "c": 3.962}, "sites": [["Th", "3f", 0.4193, 0, 0], ["Th", "3g", 0.749, 0, 0.5], ["Pd", "1a", 0, 0, 0], ["Sb", "2d", "1/3", "2/3", 0.5]], "relaxed_in": "r²SCAN+rVV10", "starting_structure": "a calculated one from the Open Quantum Materials Database"}, "values": {"filled_shells": {"Th 6d": {"electrons_per_atom": 2.9, "centre_eV": -1.84, "lower_mark_eV": -4.8, "upper_mark_eV": -0.3}, "Th 5f": {"electrons_per_atom": 0.4, "centre_eV": -1.29, "lower_mark_eV": -3.9, "upper_mark_eV": -0.1}, "Pd 4d": {"electrons_per_atom": 9.0, "centre_eV": -4.13, "lower_mark_eV": -4.5, "upper_mark_eV": -3.4}, "Sb 5s": {"electrons_per_atom": 1.4, "centre_eV": -9.65, "lower_mark_eV": -10.1, "upper_mark_eV": -7.8}, "Sb 5p": {"electrons_per_atom": 3.3, "centre_eV": -3.07, "lower_mark_eV": -4.3, "upper_mark_eV": -1.3}}, "states_at_the_fermi_level_per_eV_per_atom": 0.95, "mean_states_per_eV_per_atom_in_ranges_from_the_fermi_level": {"−1.5 to 0 eV": 1.01, "−0.3 to 0 eV": 0.98, "0 to 0.3 eV": 0.92, "0 to 1.5 eV": 1.29}, "shares_at_the_fermi_level_percent": {"Th 6d": 61, "Th 5f": 21, "Sb 5p": 4, "Pd 4d": 2, "the rest": 12}, "states_at_the_fermi_level_per_eV_per_atom_of_its_element": {"Th 6d": 0.87, "Th 5f": 0.3, "Pd 4d": 0.15, "Sb 5s": 0.02, "Sb 5p": 0.16}}, "ground_state": {"method": "r²SCAN+rVV10", "program": "our DFT code", "energy_above_hull_meV_per_atom": 0, "magnetic_order": "none"}, "notes_on_the_results": {"notes": ["Within 1.5 eV of the Fermi level the density of states, per eV and atom and averaged over about 0.1 eV, is highest (2.46) at the upper end of that range. Within 1.5 eV of the Fermi level it is lowest (0.60) at −0.70 eV."]}, "run_times": {"this_property": ["Our DFT code, r²SCAN+rVV10 single point with density of states (9 atoms, 225 k-points, 1,377-point k-mesh for the density of states): 34 s on 16 vCPUs (AMD EPYC)."]}}